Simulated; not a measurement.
{"formula": "FePd6Au5", "space_group": "Cmmm", "property": "magnetic ground state among collinear orders", "method": {"name": "r²SCAN", "program": "dft", "known_error": "On metals of V to Ni other than oxides and halides in our tests, it told rightly whether a magnet has a net moment or is an antiferromagnet in 82 of 96, made strong magnets' net moments 14% too large on average, and gave moments to 13 of 22 that have no magnetic order. Its competing phases and elements may have used any of our builds. Put on one zero, their energies agreed within 0.13 meV per atom in nine of ten, but about one magnetic run in fifty ended in another state."}, "notes": ["The moments are spins alone, and a site's is that within a sphere whose radius is about 0.4 of its atom's shortest bond.", "A label such as Pd1 counts that element's sites, in the structure's order.", "The values with spin–orbit coupling rest on a further run, with no atom moved and the spins started along c. All the others leave it out.", "Moments that are too large can reverse the polarisation's sign, as they do in iron.", "r²SCAN puts the magnetic metals Cr, Fe and Co too low in energy beside many of their compounds, so one that has been made can seem unstable, most of all where that element is among its competing phases.", "In our tests r²SCAN made most magnetic metals' net moments too large, a few by over half. A weak moment can be several times too large, and even a large one may not be real."], "caution": "Some of these results are doubtful; see the notes after them.", "values": {"magnetic_order": "ferromagnetic", "kind_of_order_is_decided_in_this_method": false, "net_moment_μB_per_formula_unit": 4.54, "magnetisation_T": 0.28, "site_moments_μB": {"Fe": 3.63, "Pd1": 0.18, "Pd2": 0.15, "Au2": 0.04}, "spin_polarisation_at_fermi_level_percent": -30, "with_spin_orbit": {"sizes_of_spin_moments_μB": {"Fe": 3.64, "Pd": 0.17}, "net_spin_moment_μB_per_formula_unit": 4.66}, "without_it_on_the_same_k_points": {"sizes_of_spin_moments_μB": {"Fe": 3.64, "Pd": 0.18}, "net_spin_moment_μB_per_formula_unit": 4.67}, "list_of_orders": [{"order": "parallel spins", "energy_meV_per_magnetic_atom": 0}, {"order": "spins opposed in none of the Fe–Fe pairs at 4.06 Å, none at 6.43 Å and all at 7.66 Å", "energy_meV_per_magnetic_atom": 1.7}, {"order": "spins opposed in none of the Fe–Fe pairs at 4.06 Å, half at 6.43 Å and none at 7.66 Å", "energy_meV_per_magnetic_atom": 10.6}, {"order": "spins opposed in none of the Fe–Fe pairs at 4.06 Å, all at 6.43 Å and none at 7.66 Å", "energy_meV_per_magnetic_atom": 14.7}, {"order": "spins opposed in all of the Fe–Fe pairs at 4.06 Å, half at 6.43 Å and all at 7.66 Å", "energy_meV_per_magnetic_atom": 62}]}, "structure": {"cell": {"a": 4.077, "b": 12.218, "c": 7.622}, "sites": [["Fe", "2a", 0, 0, 0], ["Pd", "4l", 0, 0.5, 0.2363], ["Pd", "8n", 0, 0.1625, 0.2438], ["Au", "2d", 0, 0, 0.5], ["Au", "4i", 0, 0.3338, 0], ["Au", "4j", 0, 0.3339, 0.5]], "relaxed_in": "r²SCAN", "starting_structure": "a calculated one from the Alexandria database"}, "ground_state": {"method": "r²SCAN", "program": "dft", "energy_above_hull_meV_per_atom": 6}, "notes_on_the_results": {"notes": ["By their coarse meshes of k-points, the list's energies can be several meV off.", "The polarisation is averaged over about 0.1 eV, and is negative since it favours the minority spin.", "The magnetic order is undecided, since the lowest states are too close to rank with confidence. One of them has opposed spins and no net moment, and the values are for another.", "This is the lowest state found from eight collinear starts. The list's distances and energies, per Fe, are from rougher runs with fewer k-points, on the structure relaxed from parallel spins. With the two compared states relaxed and with the full k-points, the best other state lies 3.3 meV per Fe higher. The list leaves out further states, from +18.6 up."]}}